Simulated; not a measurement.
{"formula": "Ni2RhTe3", "space_group": "P2_1/m", "property": "relaxed structure and formation energy", "method": {"name": "r²SCAN+rVV10", "program": "dft", "known_error": "On layered crystals in our tests, it missed measured formation enthalpies by 0.08 eV per atom and volumes by 1.9% on average. Its competing phases and elements may have used any of our builds. Put on one zero, their energies agreed within 0.13 meV per atom in nine of ten, but about one magnetic run in fifty ended in another state."}, "notes": ["A learned potential took the relaxation's first steps, and DFT finished it. No distortion of lower symmetry was looked for, except any that an order of spins or orbitals brings, so the crystal may be unstable against one.", "The values with spin–orbit coupling rest on a further run, with no atom moved and the spins started along c. All the others leave it out.", "The hull is built from a list of measured and predicted phases of these elements, in the same method. Most of those were relaxed by a learned potential and then loosely by DFT, which in a few left the potential's cell as it was.", "In our tests the cohesive energies of 22 transition metals missed by 0.4 eV per atom on average, and a compound carries its elements' errors in proportion.", "The states at the Fermi level are averaged over about 0.1 eV.", "A label such as Ni1 counts that element's sites, in the structure's order.", "The formation energy is relative to ferromagnetic fcc Ni, fcc Rh and trigonal Te.", "Our list of phases has no other structure of this formula, so none was compared.", "r²SCAN+rVV10 can give a metal moments that are too large, or that the real one lacks, and can choose the wrong order."], "structure": {"cell": {"a": 7.306, "b": 3.646, "c": 9.925, "beta": 105.8}, "sites": [["Ni", "2e", 0.0446, 0.25, 0.4258], ["Ni", "2e", 0.5912, 0.25, 0.0878], ["Rh", "2e", 0.2282, 0.25, 0.7048], ["Te", "2e", 0.5927, 0.25, 0.8353], ["Te", "2e", 0.7188, 0.25, 0.4859], ["Te", "2e", 0.9446, 0.25, 0.1709]], "relaxed_in": "r²SCAN+rVV10", "before_relaxation": {"source": "a calculated one from the Alexandria database", "space_group": "P2_1/m", "cell": {"a": 7.37, "b": 3.684, "c": 10.113, "beta": 105.83}, "sites": [["Ni", "2e", 0.0454, 0.25, 0.4257], ["Ni", "2e", 0.5913, 0.25, 0.0879], ["Rh", "2e", 0.2297, 0.25, 0.7032], ["Te", "2e", 0.5922, 0.25, 0.8376], ["Te", "2e", 0.7184, 0.25, 0.4848], ["Te", "2e", 0.9452, 0.25, 0.1727]]}}, "values": {"formation_energy_eV_per_atom": -0.238, "energy_above_hull_meV_per_atom": 75, "cohesive_energy_eV_per_atom": 4.1, "band_gap_eV": 0.0, "states_at_fermi_level_per_eV_per_atom": 0.69, "unenhanced_sommerfeld_coefficient_mJ_per_K2_per_mol_of_atoms": 1.62, "density_g_per_cm3": 7.87, "volume_Å3_per_atom": 21.2, "magnetic_order": "antiferromagnetic", "kind_of_order_is_decided_in_this_method": true, "net_moment_μB_per_formula_unit": 0.0, "formation_energy_with_spin_orbit_eV_per_atom": -0.231, "band_gap_with_spin_orbit_eV": 0.0, "states_at_fermi_level_with_spin_orbit_per_eV_per_atom": 0.68, "dimensions_of_bonding": 2, "is_polar": false, "nearest_neighbours_Å": {"Ni–Te": 2.43, "Rh–Te": 2.62}, "neighbours": {"Ni1": "4 Te (1 at 2.43, 2 at 2.50 and 1 at 2.61 Å), 2 Ni at 2.54 Å and 3 Rh (1 at 2.73 and 2 at 2.75 Å) [NiTe₄ tetrahedron, angles 94 to 120°]", "Ni2": "4 Te (1 at 2.49, 2 at 2.50 and 1 at 2.51 Å), 2 Ni at 2.62 Å and 2 Rh at 2.80 Å [NiTe₄ tetrahedron, angles 93 to 120°]", "Rh": "5 Te (1 at 2.62, 2 at 2.70 and 2 at 2.73 Å) and 5 Ni (1 at 2.73, 2 at 2.75 and 2 at 2.80 Å)", "Te1": "3 Ni (2 at 2.50 and 1 at 2.51 Å) and 1 Rh at 2.62 Å", "Te2": "3 Ni (2 at 2.50 and 1 at 2.61 Å) and 2 Rh at 2.73 Å", "Te3": "2 Ni at 2.43 and 2.49 Å and 2 Rh at 2.70 Å"}, "shortest_distances_of_other_pairs_Å": {"Rh–Rh": 3.65}, "lowest_mixture_of_other_formulas": [{"formula": "NiRh2Te4", "space_group": "Fd-3m", "share_of_atoms": 0.583, "formation_energy_eV_per_atom": -0.416, "structure_is_by_analogy": true}, {"formula": "Ni3Te2", "space_group": "R32", "share_of_atoms": 0.417, "formation_energy_eV_per_atom": -0.168, "structure_is_by_analogy": true}], "energy_above_that_mixture_meV_per_atom": 75}, "notes_on_the_results": {"notes": ["Through its 4 Te, Ni1 shares edges with 2 Ni and 3 Rh, and corners with 3 Ni (Ni–Te–Ni 94 to 110°) and 2 Rh. Through its 4 Te, Ni2 shares edges with 2 Ni and 2 Rh, and corners with 3 Ni (Ni–Te–Ni 93 to 110°) and 1 Rh. Through its 5 Te, Rh shares edges with 5 Ni and 2 Rh, and corners with 3 Ni.", "The strongest bonds, judged by their lengths, form layers, and the shortest contact between those is Te–Te at 3.76 Å.", "The Ni₃Te₂ in the mixture lies 9 meV per atom below a measured form, which is in space group P2_1/m (COD 1533591)."]}, "run_times": {"relaxation_and_ground_state": ["The learned potential PET-OMat, first guess at the structure, which DFT may not use (12 atoms): 10 s on 4 vCPUs (AMD EPYC).", "r²SCAN+rVV10 single point, 2 runs (12 atoms): 10 s (120 k-points, light settings) and 14 s (48 k-points, spin-polarised) on 4 vCPUs (AMD EPYC).", "r²SCAN+rVV10 single point, 11 runs (spin-polarised, light settings): from 8 s (12 atoms, 140 k-points) to 33 s (24 atoms, 72 k-points) on 16 vCPUs, summing to 3.7 min.", "r²SCAN+rVV10 relaxation, 4 runs (spin-polarised): from 45 s (12 atoms, 336 k-points, 3 steps) to 2.6 min (24 atoms, 198 k-points, 4 steps) on 16 vCPUs, summing to 6.3 min.", "r²SCAN+rVV10 single point, 4 runs (spin-polarised, light settings): from 97 s (24 atoms, 72 k-points) to 4.5 min (12 atoms, 120 k-points) on 16 vCPUs, summing to 12 min.", "r²SCAN+rVV10 single point with band energies (24 atoms, 198 k-points, bands at 161 k-points, spin-polarised): 4.6 min on 16 vCPUs (Intel Xeon).", "r²SCAN+rVV10 single point with density of states (24 atoms, 36 k-points, 288-point k-mesh for the density of states, spin-polarised): 86 s on 16 vCPUs (Intel Xeon).", "r²SCAN+rVV10+SOC single point with density of states (24 atoms, 36 k-points, 288-point k-mesh for the density of states): 2.7 min on 16 vCPUs (AMD EPYC).", "Together these used 8.2 vCPU-hours."]}}